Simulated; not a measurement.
{"property": "migration barrier of a dopant or an impurity", "host": "YOF", "host_structure": "rhombohedral", "guest": "Cr", "defect": "interstitial Cr", "charge": 3, "unpaired_electrons": 3, "choice_of_charge": "A rough first look in r²SCAN tried the charges +3, +2, +1 and 0. This one was taken as the lowest of those over part of the gap. It needn't be the stable one at a given Fermi level.", "definition": "The highest point of the lowest path that was found on which the guest can travel without end in at least one direction, counted from the defect's lowest form (a form is a relaxed local minimum), at a fixed charge and spin. As for diffusion in equilibrium, the path needn't pass through that form, though a guest that starts there has to get out of it first. The guest may take a host atom's site while that atom stays beside it (within 3.3 Å for the lowest form, unless the path has a lower one, and about 4.7 Å on the way, or 0.3 Å more in the larger cell). It leaves out the energy to form the defect, and any trapping at others.", "method": "Plane-wave PAW DFT in our DFT code, on the host's r²SCAN lattice, with the supercell fixed and all atoms free. Forms were relaxed from many starts and joined by climbing-image elastic bands, in r²SCAN at 420 eV, in 96 sites with one mean-value k-point. The search then went on from its low forms and hops in 288 sites with the Γ point. In all it took 108 relaxations and 90 bands in r²SCAN. r²SCAN's barrier is from single points on the deciding structures, at 520 eV with one mean-value k-point. HSE06's adds to each of those the change from r²SCAN to HSE06 in the 96-site cell, where both relaxed the forms and the bands. HSE06 had no search of its own. The number of unpaired electrons was held, and a path on which it changes could be lower. A charged cell has a uniform background, and no correction, which would nearly cancel in a barrier. There is no zero-point, thermal, spin–orbit or added dispersion term.", "known_errors": "Against measured barriers of interstitials, r²SCAN missed 13 in covalent semiconductors, mostly silicon, by 0.11 eV on average (at worst 0.75 too low); 5 of H, Li and He in TiO₂, SnO₂ and In₂O₃ by 0.42 eV on average (at worst 1.15 too low); and 10 loosely measured ones, most in nitrides, by 0.43 eV on average (at worst 1.15 too low). HSE06 did about as well. None was of a halogen or in HfO₂, ZrO₂ or Al₂O₃, and a measured barrier can include trapping or be along a harder direction. The search can miss a lower form or path. A second one, with other random starts and twice the effort, moved 3 of 97 barriers by over 0.1 eV. VASP, on the same structures, came within 0.02 eV of 18 r²SCAN barriers of closed-shell defects in hosts with a gap, on average, and 0.11 at worst.", "doubts": ["Some of these results are doubtful; see the notes after them."], "migration_barrier_eV": {"r2SCAN": 3.35, "HSE06": 3.2}, "r2SCAN_barrier_is_for_travel": "within the (0 0 1) plane", "directions": {"about": "These are r²SCAN's as relaxed, and those by extent count from form A. Directions and planes are in the conventional cell, and stand for their equivalents, which together may span more dimensions than one path does. All but the lowest had a lighter search, and so are upper bounds.", "r2SCAN_barriers_by_extent_of_travel_eV": {"within the (0 0 1) plane": 3.36, "in all three dimensions": 4.2}}, "path": {"about": "Structures and energies here are r²SCAN's as relaxed, before the final single points, and energies count from form A. A letter stands for all of a form's copies by symmetry, and a hop may be taken either way. Up to five of the lowest forms are listed, with those on the path. Other atoms than those named may lie well off their sites.", "forms": {"A": {"r2SCAN_energy_eV": 0.0, "is": "Cr between the sites. Nearest to the guest are 6 O at 2.06 Å."}, "B": {"r2SCAN_energy_eV": 0.7, "is": "Cr between the sites. Nearest to the guest are 2 O at 1.95 Å and 4 F at 1.99 to 2.00 Å."}, "C": {"r2SCAN_energy_eV": 0.83, "is": "Cr between the sites. Nearest to the guest are 2 O at 1.93 Å and 4 F at 1.94 to 2.00 Å."}, "D": {"r2SCAN_energy_eV": 3.08, "is": "Cr 0.7 Å from a site of Y, with a displaced Y atom 2.8 Å from it. Nearest to the guest are 3 O at 1.89 to 2.02 Å and 3 F at 2.01 to 2.02 Å."}, "E": {"r2SCAN_energy_eV": 3.28, "is": "Cr between the sites. Nearest to the guest are 6 O at 1.92 to 2.08 Å."}}, "hops": [{"hop": 1, "between": ["A", "E"], "largest_moves": "Cr by 1.9 Å", "r2SCAN_energies_along_it_eV": [0.0, 0.34, 0.95, 2.12, 3.18, 3.28, 3.36, 3.28], "is_the_highest": true, "its_moments_or_occupations_change_on_the_way": true}], "a_sequence_of_hops_that_repeats": [1, 1], "at_the_highest_saddle": "Nearest to the guest are 5 O at 1.90 to 2.05 Å."}, "r2SCAN_as_relaxed_by_sites_in_the_supercell_eV": {"96": 2.8, "288": 3.36, "96, for the larger cell's form and saddle": 2.8}, "structures": {"about": "The cells are the host's r²SCAN ones. The atoms are those within 4.5 Å of the guest, in Å from it, as r²SCAN relaxed them. The saddle needn't lie beside the lowest form.", "space_group": "R-3m (166)", "conventional_cell_ang": [[3.796, 0.0, 0.0], [-1.898, 3.288, 0.0], [0.0, 0.0, 18.905]], "supercell_ang": [[15.185, 0.0, 0.0], [7.593, 13.151, 0.0], [0.0, 0.0, 18.905]], "lowest_form": ["Cr 0.00 0.00 0.00", "O -1.61 0.93 -0.87", "O 0.00 1.86 0.87", "O -1.61 -0.93 0.87", "O 1.61 0.93 -0.87", "O 1.61 -0.93 0.87", "O 0.00 -1.87 -0.87", "F 0.00 0.00 2.70", "F 0.00 0.00 -2.70", "Y -2.01 1.16 1.64", "Y 0.00 2.32 -1.64", "Y 2.01 1.16 1.63", "Y 0.00 -2.32 1.63", "Y -2.01 -1.16 -1.64", "Y 2.01 -1.16 -1.64", "O -3.76 2.17 0.82", "O -3.76 -2.17 -0.82", "O 0.00 4.34 -0.82", "O 3.76 2.17 0.82", "O 0.00 -4.34 0.82", "O 3.76 -2.17 -0.82", "F -1.84 3.29 2.44", "F -1.93 3.24 -2.44", "F -3.77 -0.05 2.44", "F 1.84 3.29 2.44", "F -3.77 0.05 -2.44", "F 1.93 3.24 -2.44", "F -1.93 -3.24 2.44", "F -1.84 -3.29 -2.44", "F 1.93 -3.24 2.44", "F 3.78 -0.05 2.44", "F 3.77 0.05 -2.44", "F 1.84 -3.29 -2.44"], "highest_saddle": ["Cr 0.00 0.00 0.00", "O 0.90 0.39 1.63", "O -0.72 -0.50 -1.69", "O -1.82 0.46 0.56", "O 0.59 1.87 -0.57", "O -0.39 -1.94 0.54", "Y -0.94 -0.69 2.24", "O 2.40 -0.50 -0.71", "Y 1.18 0.54 -2.20", "Y -2.73 0.49 -1.55", "Y 1.01 2.63 1.54", "Y -0.83 -2.74 -1.53", "Y 2.91 -0.60 1.52", "F -1.10 1.57 2.77", "F -0.76 1.81 -2.76", "F 1.23 -1.74 -2.72", "F 0.91 -1.93 2.79", "O -2.80 2.63 -0.84", "O -0.82 3.77 0.87", "Y -2.70 2.70 1.42", "Y -0.92 3.71 -1.40", "O 1.00 -3.89 -0.85", "O 2.94 -2.74 0.86", "F -2.86 -1.75 -2.46", "F -2.85 -1.75 2.49", "F 3.00 1.64 2.49", "Y 1.09 -3.84 1.41", "Y 2.88 -2.79 -1.40", "F 2.99 1.72 -2.55", "F 1.06 0.50 -4.31", "F -0.91 -0.64 4.35"]}, "notes_on_the_results": {"doubts": ["r²SCAN's barrier changed by +0.56 eV from the smaller supercell to the larger, so it may not be converged in the cell's size.", "In r²SCAN the search met a form with two or more host atoms on other elements' sites, 2.6 eV under the path's top. It doesn't follow such forms, and a path through them could be lower."]}, "warnings_in_any_run_including_those_set_aside": {"cutoff_below_recommended": "The cutoff of 420 eV is below the recommended 500 eV.", "changed_orbitals": "An atom's p, d or f electrons moved to other orbitals or atoms between two SCF runs.", "changed_spin": "The magnetic moment of an atom or the cell changed by 0.3 Bohr magnetons between two SCF runs.", "neb_electronic_states": "The barrier may be based on energies from two different electronic states.", "neb_end_point": "The first end point is at least 0.120 eV higher than another geometry on the same side of the energy maximum, so the barrier from this end point is underestimated.", "barrier_in_doubt": "The path is highest at an end point, so it has no barrier, to the accuracy of force_tolerance."}, "run_times": ["a first look at one charge, with several r²SCAN relaxations side by side, in our DFT code (97 atoms): 812 s on 16 vCPUs (AMD EPYC).", "a stretch of the search, which is many r²SCAN relaxations and elastic bands, in our DFT code, 6 runs (97 atoms): 453 to 7,221 s each on 16 vCPUs (AMD EPYC).", "r²SCAN single point, in our DFT code, 4 runs (97 atoms): 30 to 48 s each on 16 vCPUs (AMD EPYC).", "a stretch of the search, which is many r²SCAN relaxations and elastic bands, in our DFT code, 4 runs (289 atoms): 716 to 7,055 s each on 32 vCPUs (AMD EPYC).", "r²SCAN single point, at the higher cutoff and on the finer mesh, in our DFT code, 3 runs (289 atoms): 223 to 272 s each on 16 vCPUs (AMD EPYC).", "relaxations in r²SCAN and then in HSE06, in our DFT code (97 atoms): 192 s on 16 vCPUs (AMD EPYC).", "elastic bands in r²SCAN and then in HSE06, with their ends' relaxations, in our DFT code, 2 runs (97 atoms): 1,476 to 1,613 s each on 16 vCPUs (AMD EPYC).", "HSE06 single point, in our DFT code (97 atoms): 202 s on 16 vCPUs (AMD EPYC)."]}